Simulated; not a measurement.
{"formula": "Rb2K2OI2", "space_group": "I4/mmm", "property": "point defect", "of": {"defect": "Ba on Rb's site"}, "method": {"name": "r²SCAN+rVV10 supercell at one k-point, searched from several starting structures in PBEsol, relaxed in VASP, given its energies by single points in our DFT code, corrected for its size, and set against HSE06's band edges", "program": "VASP 6.6.1 for the supercells' structures, with our DFT code for their energies, our DFT code for the band edges and the permittivity, and pydefect 0.10.1 for the correction", "known_error": "Twenty donors' levels were 0.15 eV from measured ones on average, but the seven deeper than 0.1 eV were 0.4 off and the worst 1.4; formation energies were 0.5 eV off for Schottky and Frenkel pairs, nearly all in halides, and a like calculation of neutral oxygen vacancies was 0.8 eV off. All those tests but the oxygen vacancies' had VASP's energies for the supercells, and not our DFT code's. The cells weren't relaxed again in our DFT code, which would usually change the energies only slightly. A capture's relaxation and emission peak are more sensitive to that."}, "notes": ["Charges from +1 to −1 were calculated, in a supercell of 56 atoms whose images lie 10.6 Å apart. There, at one mean-value k-point, away from Γ, VASP relaxed nine defect structures with PBEsol, and then, with r²SCAN+rVV10, the best at each charge that the defect held. A relaxation stops, often at its first step in the second functional, once it is predicted to gain under 4 meV more in the first or 8 meV in the second, and that gain is counted. One that runs out of steps may have up to 50 meV left. The size correction (after Kumagai and Oba) uses a static permittivity of 5.6 to 6.0 by axis.", "The remaining notes are on the crystal's structure and ground state.", "The gap in r²SCAN+rVV10 is typically 20 to 30% too narrow, by our tests."], "caution": "Some of these results are doubtful; see the notes after them.", "values": {"host_band_gap_eV": 2.44, "stable_charges": [1, 0], "further_charges_may_be_stable": true, "transition_levels": [{"charges": "+1/0", "above_valence_band_eV": 2.09, "below_conduction_band_eV": 0.35, "kind": "electron localised at the defect"}], "formation_energy_with_fermi_level_at_valence_band_top_eV": {"+1": -0.61, "0": 1.48}, "formation_energy_with_fermi_level_in_mid_gap_eV": 0.61, "growth_for_these_energies": {"favours_the_defect": "most", "chemical_potentials_from_elements_at_0_K_eV": {"Ba": -1.8, "Rb": -0.01}, "in_equilibrium_with": ["elemental K", "solid BaO from the Materials Project", "solid RbI from the Materials Project", "solid K₄OI₂ from the Materials Project"]}, "unpaired_electrons": {"+1": 0, "0": 1}, "capture_of_a_carrier": {"charge_before": 0, "captures": "hole", "zero_phonon_line_eV": 2.09, "relaxation_energy_eV": 0.44, "mean_phonon_energy_meV": 32, "huang_rhys_factor": 13.5, "classical_barrier_to_nonradiative_capture_eV": 1.56, "emission_peak_if_radiative_eV": 1.65, "emission_width_at_300_K_eV": 0.38}}, "structure": {"cell": {"a": 5.289, "c": 17.948}, "sites": [["Rb", "4e", 0, 0, 0.1495], ["K", "4c", 0, 0.5, 0], ["O", "2a", 0, 0, 0], ["I", "4e", 0, 0, 0.3583]], "relaxed_in": "r²SCAN+rVV10", "starting_structure": "a calculated one, made by putting other elements into a structure from the Materials Project or the Crystallography Open Database and relaxing it with the learned potential PET-OMat"}, "ground_state": {"method": "r²SCAN+rVV10", "program": "our DFT code", "energy_above_hull_meV_per_atom": 0, "magnetic_order": "none"}, "notes_on_the_results": {"notes": ["Aligned by the mean electrostatic potential, HSE06's valence-band top lies 0.67 eV below r²SCAN+rVV10's, and its conduction-band bottom 0.19 eV above r²SCAN+rVV10's, whose gap is 1.58 eV with the supercell's settings. These values leave out spin–orbit coupling, which hardly changes the ground state's gap. Unless it is said below, a deep level stays put while those edges move, so its depth changes by that edge's shift.", "The formation energies and levels are from single points in our DFT code with r²SCAN+rVV10, at the same k-point, on the structures that VASP relaxed: the perfect cell's and the defect's at a charge of +1, and also as the trapped electron distorts it. The elements' energies are our DFT code's too, as the chemical potentials are. The structures, the spins, the orbitals that decide which states count and the relaxation that follows a capture are VASP's. So are r²SCAN's own gap and band edges above, and the energy by which the perfect crystal traps a carrier, which therefore compares only roughly with the energies here.", "At the level (+1/0) the electron is localised on a single Ba (one with 5 I and 1 O neighbours). Its energy is taken from the orbital that it fills, in the distorted cell with that orbital empty, since r²SCAN would spread it out, and moves with the conduction-band bottom from r²SCAN to HSE06. It isn't known whether the defect can turn negative, since no starting structure put a second electron into the first one's distortion.", "At a charge of +1, it has 1 O at 2.32 Å and 5 I at 3.63 to 3.72 Å, where Rb had 1 O at 2.68 Å and 5 I at 3.74 Å. At a charge of 0 the defect has the localised electron. 59% of its orbital is on one Ba. The Ba's bond to O, of 2.32 Å, lengthens by 0.07 Å, and its 5 bonds to I, of 3.63 to 3.72 Å, lengthen by between 0.04 and 0.09 Å.", "At a charge of 0 the defect can capture a hole from the valence-band top, which frees 2.09 eV. The atoms then move, by 2.8 amu^½ Å in mass-weighted distance, and give 0.44 eV to phonons, so the emission peaks at 1.65 eV. Of that relaxation, 0.25 eV is the correction for the cell's size, mostly for the ions' polarisation beyond it. The motion and its forces are only those within the cell. By the forces that set off that motion, the phonons' mean energy is 32 meV, and so the Huang–Rhys factor is 13. That makes the band 0.28 eV wide at half its height in the cold, and 0.38 eV at 300 K. The two states' parabolas cross 1.6 eV up, which is the classical barrier to capture without light. Any error in HSE06's gap passes into these energies. Stiff modes rule the phonons' mean energy, so the Huang–Rhys factor is a lower bound. The hole is taken from its band's edge, though by this method it first traps itself in this crystal, by 0.33 eV, which would lower the zero-phonon line by as much. In our tests in GaN, this method's emission peaks were 0.15 to 0.9 eV too low.", "At a charge of −1 the extra electrons spread widely from each of the search's usual starting structures that settled in PBEsol, whose conduction band lies too low. So three distorted starting structures were relaxed again at a k-point where that band lies 0.77 eV higher. None gave a settled structure with those electrons localised in the gap. A DX centre isn't ruled out.", "I₂ and O₂ are taken as no richer than at 1000 K and 1 bar, and all else is at 0 K. With the Fermi level less than 0.61 eV above the valence-band top its energy is below zero, so it would form until it had pushed the Fermi level back.", "Only the nearest neighbours are listed, so longer bonds may be left out. HSE06 often makes so wide a gap too narrow, by a few tenths of an eV or, in the widest, by over 2 eV, so levels may lie further from one edge or both than is given, and one just inside the true gap may be missed. The edges' error also passes into the formation energies of charged states, and of those with a shallow or localised carrier."]}, "run_times": {"this_property": ["Our DFT code, r²SCAN single point, 2 runs (7 atoms): 6 s (147 k-points) and 7 s (36 k-points) on 4 vCPUs.", "Our DFT code, r²SCAN single point with band energies, 3 runs (7 atoms): from 5 s (36 k-points, bands at 4 k-points) to 11 s (72 k-points, bands at 4 k-points) on 4 vCPUs, summing to 27 s.", "Our DFT code, HSE06 single point (7 atoms, 75 k-points): 34 s on 16 vCPUs (Intel Xeon).", "Our DFT code, r²SCAN DFPT Γ-point phonons, permittivity and Born charges with their ground state (7 atoms, 75 k-points, further k-points of its own for the field's response): 29 s on 16 vCPUs (Intel Xeon).", "pydefect, finite-size charge corrections, 12 runs: 2 to 5 s each on 4 vCPUs (AMD EPYC), summing to 37 s.", "Our DFT code, r²SCAN+rVV10 single point, 3 runs (56 atoms, 1 k-point): from 48 s to 88 s (both of those: charged cell) on 4 vCPUs (Intel Xeon), summing to 3.2 min.", "Our DFT code, r²SCAN+rVV10 single point with band energies, 2 runs (7 atoms, 72 k-points): 11 s (bands at 4 k-points) and 16 s (bands at 18 k-points) on 4 vCPUs (Intel Xeon).", "Its runs, timed or not, include those on the perfect crystal, and any on an element, but not those behind its hull of competing phases."]}}